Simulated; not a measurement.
{"material": "amorphous SiO₂/largely crystalline HfO₂ with an oxide layer of Tb", "family": "dipole layers between amorphous silica and largely crystalline hafnia", "design": {"dopant": "Tb", "codopant": null, "share": 50}, "added_cations_1e14_per_cm2": {"Tb": 7.26}, "method": "Learned potentials made this structure. NEP89 quenched the two films, and PET-MAD relaxed them, and then, with every mass set to 25 u, melted the middle of the stack at 5000 K, held it at 3200 K for 4.5 ps, cooled it to 1400 K in 9 ps and then to 100 K, and relaxed it. r²SCAN in our DFT code at 500 eV (PAW, Γ point, dipole correction) then relaxed it for up to 12 steps, towards 0.12 eV/Å. Atoms tagged 0 stayed where the potentials put them, and those tagged 2 moved as one body. The undoped stacks' and crystalline oxides' values were calculated beforehand in our DFT code, with the same PAW files. A threshold shift is the vacuum step of a blank, which is the same stack with a layer of HfO₂, less this stack's. The learned potential is poor for open 4f shells, so it melted Y in place of Tb, and only the DFT relaxation tells the two apart. There Tb is trivalent, with its 4f electrons held in the core, so their levels are left out of the gap.", "check_against_measurements": "This method missed its check: for six elements, differences between mean shifts were 0.32 V off, where 0.25 was allowed and predicting no change gives 0.44. That supports a large change's direction, and not its size. The other quantities are unchecked. No measured shift was compared for Tb.", "limits": "There is no silicon channel, gate metal or fixed charge, and the layer was put at the interface by hand. The potentials have no explicit long-range electrostatics. PET-MAD's energies favour large dipoles more than r²SCAN's do, so it probably exaggerates differences between layers. The slab's free faces can set its gap. The melt's height is fixed by an assumed volume for each oxide, which the added thickness mostly repeats.", "note": "This is one small glass. Its step scatters from glass to glass by 0.6 to 1.2 V, depending on the layer, so only the mean of many is a prediction. A state's shares are as our DFT code divides it among the atoms, and another division would give other shares.", "caution": "Some of these results are doubtful; see the notes after them.", "zero_of_the_shifts": "The blank only adds HfO₂ to HfO₂, which should shift nothing, yet its vacuum step lies 0.26 ± 0.05 V from that of the stack with no layer, for an unknown cause. So the zero of these shifts is unsure by about that much, and those from the blank were mostly more negative than the measured ones.", "threshold_shift_of_all_cells_V": {"mean": -0.387, "standard_error": 0.08, "cells": 128, "mean_from_the_stack_with_no_layer": -0.123}, "r2SCAN": {"vacuum_step_hafnia_less_silica_eV": -1.888, "slab_gap_eV": 3.419, "highest_filled_state_shares": {"Si": 0.01, "O": 0.94, "Hf": 0.01, "Tb": 0.04}, "lowest_empty_state_shares": {"Si": 0.0, "O": 0.42, "Hf": 0.58, "Tb": 0.0}, "threshold_shift_V": 1.267, "largest_force_left_eV_per_angstrom": 0.1, "dopants": {"Tb": {"effective_coordination_number": 5.41, "oxygen_bond_angstrom": 2.268, "share_of_its_oxygens_on_Si": 0.39, "share_of_its_oxygens_on_Hf": 0.67}}, "Si_O_Si_bridges": 42, "oxygens_on_one_Si": 12, "O_O_bonds": 0}, "structure_from_the_learned_potentials": {"cell_angstrom": [10.5, 10.5, 30.0], "elements": "Si O O Si Si O O O O Si O O O Si O Si O Si O O O O Si O Si Si Si Si O O Si O O O Si Si Si Si O O O O Si O O O Si O O O O O O O O Si O O O O O O O O O Si O Si O Si O Si O O O Hf O O Hf O Hf Hf Hf O O Hf Hf O Hf O O O Hf O Hf O O O O O Hf Hf O O Hf O Hf O O O O O O Hf Hf O O Hf O O O O O Hf O Hf O O O Hf O Hf O O O Hf Hf O O Hf O O O O O Tb O O Tb O O Tb O O O O Tb O Tb Tb O O Tb Tb", "tags": "01111010111010101101110001110011001101001000010100111111110111100010000121221121212121122221121111212221221111211112212212112222221221121211212111111111111111111111", "positions_angstrom": [[6.169, 8.598, 8.772], [3.743, 0.03, 15.142], [9.845, 3.128, 10.017], [9.44, 9.924, 11.278], [9.464, 6.451, 14.392], [3.147, 6.063, 7.013], [3.828, 5.369, 9.839], [7.966, 6.501, 6.27], [4.827, 7.946, 9.687], [7.132, 10.031, 13.003], [9.849, 5.004, 15.082], [3.481, 0.656, 8.433], [9.243, 3.31, 17.143], [1.668, 5.991, 7.703], [7.384, 1.074, 12.421], [1.436, 3.488, 6.404], [6.294, 7.371, 16.407], [10.295, 4.447, 16.51], [7.749, 8.847, 8.964], [1.361, 1.021, 14.486], [5.27, 1.181, 10.433], [10.432, 0.019, 12.428], [9.06, 3.06, 6.75], [9.16, 4.525, 7.394], [2.323, 1.757, 8.62], [10.457, 3.74, 11.388], [7.892, 5.582, 11.962], [3.455, 6.976, 9.98], [2.502, 4.258, 5.391], [5.231, 5.897, 5.613], [8.704, 7.711, 9.76], [9.221, 4.675, 11.867], [0.892, 1.212, 9.142], [1.892, 6.64, 9.183], [5.792, 1.106, 11.945], [0.044, 1.303, 13.452], [6.396, 6.218, 6.757], [2.192, 10.299, 15.222], [6.425, 4.864, 7.694], [9.197, 1.808, 7.783], [5.25, 2.332, 12.8], [5.918, 7.503, 7.613], [6.14, 3.351, 7.117], [2.119, 2.193, 7.068], [5.834, 2.175, 8.187], [2.902, 2.891, 9.628], [3.899, 4.96, 6.04], [5.55, 10.069, 12.503], [10.445, 3.09, 5.809], [4.702, 3.563, 6.368], [3.0, 7.384, 11.449], [1.724, 10.358, 16.856], [1.352, 4.505, 11.03], [0.292, 2.606, 12.503], [8.095, 6.352, 13.418], [2.911, 4.224, 10.555], [3.716, 4.063, 11.928], [9.127, 0.593, 10.185], [7.493, 2.953, 6.235], [6.436, 4.814, 12.181], [7.872, 6.709, 10.784], [9.898, 8.583, 10.445], [10.236, 5.633, 17.674], [9.209, 6.753, 8.601], [0.376, 6.528, 6.783], [5.028, 0.92, 8.851], [8.162, 9.237, 12.04], [9.854, 1.72, 9.266], [5.696, 10.062, 8.351], [9.309, 6.097, 7.153], [1.32, 4.409, 7.764], [5.071, 3.929, 12.79], [7.338, 10.18, 22.791], [7.268, 8.614, 18.88], [2.084, 2.444, 24.557], [5.588, 3.815, 23.082], [0.271, 6.823, 13.581], [9.089, 8.71, 20.967], [3.84, 6.399, 24.184], [2.016, 6.369, 20.219], [2.088, 3.814, 23.084], [5.51, 4.706, 19.217], [9.087, 9.066, 23.084], [2.111, 6.887, 16.975], [5.591, 5.254, 24.608], [7.313, 2.074, 20.494], [0.41, 7.551, 20.536], [7.336, 7.654, 22.6], [0.34, 6.401, 24.184], [0.335, 7.653, 22.6], [9.088, 7.695, 24.557], [3.725, 8.824, 18.939], [2.081, 10.208, 19.177], [5.59, 0.004, 24.607], [9.072, 4.689, 19.216], [5.508, 6.216, 20.77], [9.328, 6.281, 20.414], [9.055, 1.04, 20.766], [2.085, 7.694, 24.559], [5.573, 0.923, 20.769], [2.087, 9.065, 23.086], [7.34, 6.4, 24.184], [3.833, 7.653, 22.601], [6.651, 1.608, 15.914], [0.338, 1.151, 24.182], [0.338, 10.178, 22.794], [0.202, 2.152, 20.481], [4.23, 6.197, 18.559], [9.203, 9.889, 16.945], [1.599, 8.88, 14.789], [0.334, 2.402, 22.598], [0.358, 0.926, 18.824], [0.505, 3.811, 19.47], [7.145, 3.24, 16.783], [7.32, 7.297, 20.43], [9.088, 0.004, 24.608], [3.831, 2.402, 22.598], [7.38, 8.993, 16.366], [0.34, 4.93, 22.795], [2.089, 0.003, 24.608], [2.09, 1.259, 20.662], [5.585, 2.445, 24.553], [7.289, 5.826, 19.014], [3.856, 7.342, 20.372], [2.091, 5.252, 24.609], [3.838, 1.151, 24.182], [9.085, 2.445, 24.553], [3.838, 4.929, 22.794], [5.586, 7.695, 24.556], [9.088, 3.816, 23.082], [8.989, 3.548, 20.97], [7.339, 1.152, 24.18], [3.837, 10.178, 22.794], [5.588, 8.722, 20.878], [5.665, 3.472, 20.916], [5.587, 9.066, 23.083], [3.952, 2.114, 20.469], [7.333, 2.405, 22.597], [7.426, 3.407, 18.946], [5.637, 9.993, 19.237], [9.089, 5.254, 24.608], [2.057, 8.962, 20.934], [7.339, 4.931, 22.792], [7.189, 4.754, 15.702], [3.869, 0.86, 18.769], [2.378, 7.269, 13.447], [3.495, 3.809, 19.612], [9.45, 1.506, 14.586], [4.715, 1.313, 16.553], [7.209, 0.759, 18.899], [0.513, 8.708, 18.868], [4.148, 7.808, 16.792], [4.798, 4.479, 14.233], [4.09, 7.184, 14.738], [7.206, 9.485, 14.492], [5.254, 3.429, 17.575], [6.067, 6.156, 14.611], [1.187, 3.636, 16.602], [10.43, 1.387, 16.505], [2.134, 5.068, 18.281], [9.046, 7.521, 15.561], [5.594, 9.808, 17.158], [9.041, 10.022, 19.179], [0.41, 8.118, 16.634]]}, "structure_after_r2SCAN": {"cell_angstrom": [10.5, 10.5, 30.0], "elements": "Si O O Si Si O O O O Si O O O Si O Si O Si O O O O Si O Si Si Si Si O O Si O O O Si Si Si Si O O O O Si O O O Si O O O O O O O O Si O O O O O O O O O Si O Si O Si O Si O O O Hf O O Hf O Hf Hf Hf O O Hf Hf O Hf O O O Hf O Hf O O O O O Hf Hf O O Hf O Hf O O O O O O Hf Hf O O Hf O O O O O Hf O Hf O O O Hf O Hf O O O Hf Hf O O Hf O O O O O Tb O O Tb O O Tb O O O O Tb O Tb Tb O O Tb Tb", "tags": "01111010111010101101110001110011001101001000010100111111110111100010000121221121212121122221121111212221221111211112212212112222221221121211212111111111111111111111", "positions_angstrom": [[6.169, 8.598, 8.772], [3.938, 0.217, 15.041], [9.815, 3.166, 9.962], [9.555, 9.949, 11.247], [9.332, 6.674, 14.495], [3.147, 6.063, 7.013], [3.849, 5.382, 9.833], [7.966, 6.501, 6.27], [4.829, 7.953, 9.683], [7.276, 10.287, 13.026], [9.851, 5.184, 14.948], [3.481, 0.656, 8.433], [9.409, 3.51, 16.935], [1.668, 5.991, 7.703], [7.398, 1.291, 12.324], [1.436, 3.488, 6.404], [6.142, 7.764, 16.242], [10.415, 4.706, 16.376], [7.749, 8.847, 8.964], [1.573, 1.296, 14.246], [5.237, 1.186, 10.426], [10.704, 0.063, 12.232], [9.06, 3.06, 6.75], [9.16, 4.525, 7.394], [2.323, 1.757, 8.62], [10.45, 3.837, 11.287], [7.89, 5.661, 11.975], [3.459, 6.986, 9.957], [2.502, 4.258, 5.391], [5.231, 5.897, 5.613], [8.703, 7.726, 9.745], [9.243, 4.788, 11.832], [0.892, 1.212, 9.142], [1.892, 6.64, 9.183], [5.799, 1.18, 11.917], [0.218, 1.361, 13.241], [6.396, 6.218, 6.757], [2.372, 10.625, 15.07], [6.425, 4.864, 7.694], [9.197, 1.808, 7.783], [5.152, 2.38, 12.744], [5.918, 7.503, 7.613], [6.14, 3.351, 7.117], [2.119, 2.193, 7.068], [5.834, 2.175, 8.187], [2.888, 2.897, 9.668], [3.899, 4.96, 6.04], [5.69, 10.16, 12.53], [10.445, 3.09, 5.809], [4.702, 3.563, 6.368], [2.969, 7.432, 11.403], [1.885, 10.784, 16.673], [1.347, 4.608, 10.963], [0.35, 2.7, 12.355], [8.085, 6.496, 13.4], [2.916, 4.262, 10.57], [3.687, 4.222, 11.997], [9.134, 0.593, 10.173], [7.493, 2.953, 6.235], [6.436, 4.888, 12.227], [7.84, 6.781, 10.792], [9.909, 8.57, 10.44], [10.305, 5.961, 17.453], [9.209, 6.753, 8.601], [0.376, 6.528, 6.783], [5.028, 0.92, 8.851], [8.326, 9.411, 12.163], [9.854, 1.72, 9.266], [5.696, 10.062, 8.351], [9.309, 6.097, 7.153], [1.32, 4.409, 7.764], [5.062, 3.984, 12.824], [7.466, 10.745, 22.615], [7.382, 9.118, 18.668], [2.212, 3.01, 24.381], [5.716, 4.381, 22.906], [0.18, 7.329, 13.956], [9.193, 9.26, 20.798], [3.968, 6.965, 24.008], [2.133, 6.904, 20.07], [2.215, 4.38, 22.908], [5.638, 5.261, 19.054], [9.215, 9.631, 22.908], [2.155, 7.356, 16.884], [5.718, 5.819, 24.432], [7.442, 2.617, 20.332], [0.559, 8.106, 20.361], [7.464, 8.219, 22.424], [0.468, 6.966, 24.008], [0.463, 8.218, 22.424], [9.215, 8.261, 24.381], [3.841, 9.344, 18.757], [2.205, 10.718, 18.988], [5.717, 0.57, 24.431], [9.206, 5.26, 19.113], [5.623, 6.761, 20.627], [9.469, 6.845, 20.261], [9.181, 1.586, 20.592], [2.212, 8.26, 24.383], [5.703, 1.469, 20.587], [2.215, 9.63, 22.91], [7.467, 6.966, 24.007], [3.96, 8.218, 22.425], [6.727, 2.139, 15.667], [0.466, 1.717, 24.006], [0.465, 10.744, 22.618], [0.34, 2.664, 20.303], [4.332, 6.716, 18.41], [9.332, 10.227, 16.773], [1.807, 9.186, 14.683], [0.462, 2.968, 22.422], [0.492, 1.418, 18.642], [0.635, 4.342, 19.338], [7.293, 3.606, 16.745], [7.426, 7.858, 20.285], [9.215, 0.569, 24.432], [3.959, 2.968, 22.422], [7.43, 9.232, 16.371], [0.467, 5.495, 22.618], [2.216, 0.568, 24.432], [2.223, 1.793, 20.482], [5.713, 3.011, 24.377], [7.415, 6.384, 18.904], [3.973, 7.86, 20.174], [2.218, 5.818, 24.433], [3.966, 1.717, 24.006], [9.213, 3.011, 24.377], [3.966, 5.494, 22.618], [5.713, 8.261, 24.38], [9.216, 4.382, 22.906], [9.128, 4.093, 20.826], [7.466, 1.718, 24.004], [3.965, 10.744, 22.618], [5.731, 9.275, 20.687], [5.808, 4.021, 20.745], [5.715, 9.632, 22.907], [4.077, 2.651, 20.279], [7.461, 2.97, 22.421], [7.619, 3.962, 18.816], [5.736, 10.55, 19.038], [9.217, 5.82, 24.432], [2.165, 9.521, 20.758], [7.466, 5.497, 22.616], [7.31, 5.244, 15.866], [3.981, 1.382, 18.582], [2.31, 7.41, 13.392], [3.614, 4.377, 19.522], [9.576, 1.43, 14.333], [4.802, 1.815, 16.286], [7.333, 1.323, 18.698], [0.633, 9.193, 18.67], [4.089, 8.415, 16.498], [4.902, 4.436, 14.327], [4.031, 7.288, 14.604], [7.357, 9.893, 14.547], [5.393, 3.807, 17.56], [6.005, 6.318, 14.586], [1.372, 4.045, 16.439], [10.508, 1.63, 16.274], [2.252, 5.535, 18.12], [8.84, 7.688, 15.682], [5.728, 10.327, 17.001], [9.171, 10.541, 19.0], [0.404, 8.453, 16.362]]}, "notes_on_the_results": {"known_limit": "Where our DFT code holds a lanthanide's 4f shell in the core, it uses pslibrary's PAW files with an added f projector. That projector was set by agreement with VASP, so a repeat in VASP isn't wholly independent. "}, "run_times": ["melt and quench of 2 cells with the learned potential PET-MAD, 64 runs (164 atoms): 2,140 to 5,360 s each on 4 vCPUs (AMD EPYC, Intel Xeon).", "r²SCAN relaxation in our DFT code, 128 runs (164 atoms): 125 to 1,209 s each on 16 vCPUs (AMD EPYC, Intel Xeon).", "HSE06 single point in our DFT code, 4 runs (164 atoms): 485 to 1,834 s each on 16 vCPUs (AMD EPYC, Intel Xeon)."]}